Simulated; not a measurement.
{"formula": "Ti4WBi2", "space_group": "I4/mcm", "property": "relaxed structure and formation energy", "method": {"name": "r²SCAN", "program": "dft", "known_error": "On compounds other than oxides and halides in our tests, it missed measured formation enthalpies by 0.06 eV per atom and volumes by 1.6% on average. Its competing phases and elements may have used any of our builds. Put on one zero, their energies agreed within 0.13 meV per atom in nine of ten, but about one magnetic run in fifty ended in another state."}, "notes": ["A learned potential took the relaxation's first steps, and DFT finished it. No distortion of lower symmetry was looked for, except any that an order of spins or orbitals brings, so the crystal may be unstable against one.", "The hull is built from a list of measured and predicted phases of these elements, in the same method. Most of those were relaxed by a learned potential and then loosely by DFT, which in a few left the potential's cell as it was.", "In our tests the cohesive energies of 22 transition metals missed by 0.4 eV per atom on average, and a compound carries its elements' errors in proportion.", "Without spin–orbit coupling, which lowers free atoms of Tl, Pb, Bi and Po, the cohesive energy is too high.", "The states at the Fermi level are averaged over about 0.1 eV.", "The formation energy is relative to ω-Ti (lower in r²SCAN than its usual form), bcc W and rhombohedral Bi.", "Our list of phases has no other structure of this formula, so none was compared."], "caution": "Some of these results are doubtful; see the notes after them.", "values": {"formation_energy_eV_per_atom": -0.147, "energy_above_hull_meV_per_atom": 73, "cohesive_energy_eV_per_atom": 4.61, "band_gap_eV": 0.0, "states_at_fermi_level_per_eV_per_atom": 0.38, "unenhanced_sommerfeld_coefficient_mJ_per_K2_per_mol_of_atoms": 0.9, "density_g_per_cm3": 8.93, "volume_Å3_per_atom": 21.06, "magnetic_order": "antiferromagnetic", "kind_of_order_is_decided_in_this_method": false, "net_moment_μB_per_formula_unit": 0.0, "formation_energy_with_spin_orbit_eV_per_atom": -0.121, "band_gap_with_spin_orbit_eV": 0.0, "states_at_fermi_level_with_spin_orbit_per_eV_per_atom": 0.45, "dimensions_of_bonding": 3, "is_polar": false, "nearest_neighbours_Å": {"W–W": 2.61, "Ti–W": 2.68, "Ti–Bi": 2.92}, "neighbours": {"Ti": "2 W at 2.68 Å, 4 Bi (1 at 2.92, 1 at 2.99 and 2 at 3.15 Å) and 7 Ti at 3.16 to 3.30 Å", "W": "2 W at 2.61 Å and 8 Ti at 2.68 Å", "Bi": "8 Ti (2 at 2.92, 2 at 2.99 and 4 at 3.15 Å)"}, "shortest_distances_of_other_pairs_Å": {"Bi–Bi": 3.98}, "lowest_mixture_of_other_formulas": [{"formula": "Ti2Bi", "space_group": "I4/mmm", "share_of_atoms": 0.714, "formation_energy_eV_per_atom": -0.248, "structure_is_from": "the Materials Project"}, {"formula": "TiW4", "space_group": "R-3m", "share_of_atoms": 0.179, "formation_energy_eV_per_atom": -0.085, "structure_is_from": "our own calculations"}, {"formula": "Ti5Bi4", "space_group": "I4/m", "share_of_atoms": 0.107, "formation_energy_eV_per_atom": -0.259, "structure_is_from": "Alexandria"}], "energy_above_that_mixture_meV_per_atom": 73}, "structure": {"cell": {"a": 10.63, "c": 5.22}, "sites": [["Ti", "16k", 0.0844, 0.203, 0], ["W", "4a", 0, 0, 0.25], ["Bi", "8h", 0.1414, 0.6414, 0]], "relaxed_in": "r²SCAN", "before_relaxation": {"source": "a calculated one, made by putting other elements into a structure from the Materials Project or the Crystallography Open Database and relaxing it with the learned potential PET-OMat", "space_group": "I4/mcm", "cell": {"a": 10.677, "c": 5.201}, "sites": [["Ti", "16k", 0.0871, 0.2039, 0], ["W", "4a", 0, 0, 0.25], ["Bi", "8h", 0.1377, 0.6377, 0]]}}, "notes_on_the_results": {"notes": ["The values with spin–orbit coupling rest on a further run, with no atom moved and the spins started along c. All the others leave it out. In our tests on four compounds of Pb, formation energies lay 0.12 eV per atom below measured enthalpies on average without the coupling, and 0.03 below with it. The coupling's change in the states at the Fermi level is only rough, above all near a band's edge, since its tetrahedra aren't corrected for the bands' curvature.", "The relaxed crystal is itself among the listed phases, one built by analogy with a form of Ti₄CrBi₂.", "The magnetic order is undecided, since the lowest states are too close to rank with confidence. Only some starts reach its moments, and DFT often gives such a metal moments that the real one lacks, so this one's may not be real."]}, "run_times": {"relaxation_and_ground_state": ["The learned potential PET-MAD, first guess at the structure, which DFT may not use (14 atoms): 24 s on 4 vCPUs (AMD EPYC).", "r²SCAN single point, 29 runs: from 16 s (14 atoms, 320 k-points) to 9.2 min (14 atoms, 160 k-points, spin-polarised, light settings) on 4 vCPUs, summing to 61 min.", "r²SCAN single point, 8 runs (14 atoms, 160 k-points, spin-polarised, light settings): 15 to 72 s each on 16 vCPUs, summing to 6.0 min.", "r²SCAN relaxation (14 atoms, 160 k-points, spin-polarised, 5 steps): 44 s on 16 vCPUs (AMD EPYC).", "r²SCAN single point with band energies (14 atoms, 320 k-points, bands at 199 k-points, spin-polarised): 2.3 min on 16 vCPUs (AMD EPYC).", "r²SCAN single point with density of states (14 atoms, 81 k-points, 648-point k-mesh for the density of states, spin-polarised): 61 s on 4 vCPUs (Intel Xeon 6975P-C).", "r²SCAN+SOC single point with density of states (14 atoms, 81 k-points, 648-point k-mesh for the density of states): 20 s on one H100 GPU.", "Together these used 6.6 vCPU-hours and 20 s of an H100."]}}